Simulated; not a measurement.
{"formula": "MgZrAuZn", "space_group": "F-43m", "property": "optical response and colour of a metal", "method": {"name": "r²SCAN", "program": "dft", "known_error": "In our tests on 21 metals, its reflectance near 633 nm missed the measured one by 4 percentage points in the median, but by 19 to 28 in copper, TiN and AuAl₂, and in an earlier test by 38 in VN."}, "notes": ["The spectrum is that of independent particles, without local fields or spin–orbit coupling. The free electrons' damping isn't calculated, but taken as 0.1 eV. The transitions between bands are smeared by 0.1 eV, and their lifetimes, which would smooth peaks and dips, are left out.", "A reflectance is a flat surface's at normal incidence, and the colour is that of its mirror reflection in daylight. They and ε are means over polarisations. The film is free-standing and has that mean ε, and the sunlight is AM1.5G. The sphere is far smaller than the wavelength, and a value for a range is a mean over photon energy.", "r²SCAN puts the filled d bands of Au too high, so any transitions from them begin too low, in a true metal by some tenths of an eV.", "The lowest plasmon is taken as the first energy at which ε₁ rises through zero with an ε₂ under 2, or under 5 if that zero is sharp. The strongest peak of energy loss can lie far higher. Over 8 eV ε₁ often grazes zero, so the plasmon can be many eV wide, and another zero could have counted. Its energy hasn't been tested against measurement."], "structure": {"cell": {"a": 6.616}, "sites": [["Mg", "4a", 0, 0, 0], ["Zr", "4b", 0.5, 0.5, 0.5], ["Au", "4c", 0.25, 0.25, 0.25], ["Zn", "4d", 0.75, 0.75, 0.75]], "relaxed_in": "r²SCAN", "starting_structure": "a calculated one from the Alexandria database"}, "values": {"unscreened_plasma_energy_of_free_electrons_eV": 4.9, "lowest_plasmon_eV": 13.13, "interband_onset_eV": 0.32, "reflectance_percent": {"450 nm": 43, "550 nm": 47, "633 nm": 51, "650 nm": 52}, "permittivity_at_633_nm": {"ε1": -1.5, "ε2": 15}, "interband_ε2": {"0.5 eV": 3.7, "0.75 eV": 14, "1 eV": 29, "1.25 eV": 35, "1.5 eV": 24, "2 eV": 15, "3 eV": 9.6, "5 eV": 8.0}, "plasmonic_quality_−ε1/ε2_at_633_nm": 0.1, "colour_CIELAB": {"L*": 75, "a*": -1, "b*": 5, "C*": 5}, "sunlight_absorbed_by_an_opaque_piece_percent": 45, "daylight_through_a_10_nm_film_percent": 30, "absorption_of_a_small_sphere_in_water_um2_per_um3": {"400 to 700 nm": 19, "700 to 1350 nm": 5.4}, "mean_interband_ε2_from_800_to_2500_nm": 23}, "ground_state": {"method": "r²SCAN", "program": "dft", "energy_above_hull_meV_per_atom": 29, "magnetic_order": "none"}, "notes_on_the_results": {"notes": ["The mean ε₁ first rises through zero at 0.75 eV, but with an ε₂ of 19 that is too damped to count as a plasmon. The lowest zero that is sharp, or has little loss, is the plasmon at 13.13 eV.", "Up to 8 eV, the mean ε₂ of the transitions between bands has local peaks of 35 at 1.2 eV, 15 at 3.6 eV and 9.9 at 6.6 eV. It first reaches 1 at 0.32 eV. A clear window, in which it stays under 1 just above the plasmon, is looked for only where the plasmon lies under 5 eV.", "Between 0.5 and 5 eV, a small sphere of it in water absorbs with its most prominent peak at 3.08 eV, where its cross-section for each volume is 28 μm² per μm³ and ε is 1.5 + 8.9i. By 5 eV that cross-section has risen further, to 60. The sphere's plasmon needs ε₁ near −3.5 and a small ε₂."]}, "run_times": {"this_property": ["r²SCAN single point with independent-particle optics (4 atoms, 9×9×9 k-mesh, 54 bands, k·p interpolation between the k-points): 18 s on 4 vCPUs (AMD EPYC)."]}}